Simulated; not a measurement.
{"material": "ScIr₂ on GaN(10-10)", "family": "contacts to nitride semiconductors", "design": {"semiconductor": "GaN", "face": "(10-10)", "contact": "ScIr2"}, "name": "ScIr₂ on GaN(10-10)", "semiconductor": "GaN", "semiconductor_face": "(10-10)", "contact": "ScIr2", "contact_structure": "relaxed from COD 2310175", "contact_space_group": "Fd-3m", "spin": "none, so any magnetic order is left out", "terminating_element": null, "segregated_element": null, "method": "Periodic cells of alternating semiconductor and contact, each with two interfaces and its own orientation of the contact, which takes the strain. The learned potential PET-MAD chose each cell's endings and arrangement. Our DFT code then relaxed all but the semiconductor's middle in r²SCAN (PAW, 480 eV). A barrier joins r²SCAN's Fermi level to the bulk's HSE06 band edges through the electrostatic potential in that middle, with spin–orbit coupling in the valence edge. It and the interface energy are means of the cell's two interfaces. The interface energy is against the bulk semiconductor and the strained contact, whose strain energy is the learned potential's, at the chemical potentials given, which are in the middle of any range that is left free, and against the pure element for any added atoms. That with no reservoir has each cell at the potentials that favour it least, of those that the two crystals allow. A relaxation has settled once its forces are under 0.12 eV/Å and the next step promises under 0.03 eV, or once they are under 0.35 eV/Å and two steps have gained under 0.03 eV.", "check_against_measurements": {"summary": "This method failed its comparison with measurements on such contacts. Against published electron barriers of 13 contacts on GaN and AlN, it was 1.16 eV off (root mean square), though studies of n-type and p-type layers differ by more than that among themselves. Within one study, the difference between two contacts was 1.00 eV off, which is worse than the 0.42 eV of predicting none. AlGaN₂, BN, most compounds and interface energies are unchecked. That comparison came before the search was made to favour stoichiometric faces, and a rerun of most of its cases was still worse than predicting none. The calculated gaps of GaN and AlN are 3.15 and 5.61 eV, against a measured 3.43 (Liu et al., MRS Proceedings) and 6.02 (Physical Review B 82, 075208, 2010). So these values are this method's, and aren't known to be a real contact's.", "properties": {}}, "notes": ["every interface is clean and at 0 K; the search lets the outer 3 to 4 Å of each crystal mix, which for a reactive metal can take up most or all of the contact, as that may be only 11 Å thick", "the search is short and can miss the lowest arrangement, and the barriers have no image lowering or band bending", "the k-mesh is shifted to leave out the zone's centre, so states at a band's very edge aren't sampled; a negative barrier means that the Fermi level lies in the band, and its size is rough", "VASP supplied the band edges' small steps from the k-mesh to the true extrema, and the spin–orbit shift", "in choosing the cells, any more or less N than a stoichiometric face has was priced at whichever end of the semiconductor's range of chemical potentials favours it least"], "caution": "Some of these results are doubtful; see the notes after them.", "electron_barrier_eV": 1.43, "hole_barrier_eV": 1.73, "hse06_band_gap_eV": 3.15, "interface_energy_J_per_m2": 0.57, "interface_energy_with_no_reservoir_J_per_m2": 1.37, "values_are": "means over the cells", "cells_without_a_result": 0, "barrier_standard_error_eV": 0.27, "barrier_standard_error_is": "from the 0.27 eV by which such a contact's cells usually scatter", "chemical_potentials_against_the_elements_eV": {"Ga": -0.65, "N": -0.65, "Sc": -1.24, "Ir": -0.62}, "cells": [{"contact_face": "(111)", "contact_strains_percent": [6.1, -0.2], "area_angstrom2": 49.7, "formula": "Ga51Ir25N52Sc16", "electron_barrier_eV": 1.43, "hole_barrier_eV": 1.73, "interface_energy_J_per_m2": 0.57, "rough_electron_barriers_at_the_semiconductors_upper_and_lower_faces_from_the_field_in_its_middle_eV": [1.37, 1.48], "k_mesh": [6, 4, 1], "largest_force_eV_per_angstrom": 0.074, "relaxation_settled": true, "thickest_mixed_layer_angstrom": 2.0, "contact_atoms": 41, "contact_atoms_over_3.6_angstrom_from_the_semiconductors": 26, "structure_from_the_learned_potential": {"lattice_angstrom": [[0.0, 5.194, 0.0], [-9.565, 0.0, 0.0], [4.091, -0.518, 38.32]], "species": ["Ir", "Ir", "Ir", "Ir", "Ir", "Ir", "Sc", "Sc", "Ga", "Ir", "Ir", "Sc", "N", "Sc", "Ga", "N", "Ga", "N", "Ga", "Ga", "N", "N", "Ga", "N", "N", "Ga", "N", "Ga", "Ga", "N", "N", "N", "N", "Ga", "Ga", "Ga", "Ga", "N", "Ga", "N", "Ga", "N", "Ga", "N", "Ga", "N", "Ga", "N", "Ga", "N", "Ga", "N", "Ga", "N", "Ga", "N", "Ga", "N", "Ga", "N", "Ga", "N", "Ga", "N", "Ga", "N", "Ga", "N", "Ga", "N", "Ga", "N", "Ga", "N", "Ga", "N", "Ga", "N", "Ga", "N", "Ga", "N", "Ga", "N", "Ga", "Ga", "Ga", "N", "N", "N", "N", "N", "N", "Ga", "Ga", "Ga", "Ga", "Ga", "Ga", "N", "N", "N", "N", "N", "N", "Ga", "Ga", "Ga", "Ga", "Ga", "N", "Ga", "N", "N", "N", "Sc", "Sc", "Sc", "Ir", "Sc", "Ir", "Ir", "Ir", "Ir", "Ir", "Ir", "Sc", "Sc", "Ir", "Ir", "Sc", "Sc", "Ir", "Ir", "Ir", "Ir", "Ir", "Ir", "Sc", "Sc", "Ir", "Ir", "Sc", "Sc"], "cartesian_positions_angstrom": [[-5.26, 4.504, -14.598], [-0.708, 4.511, -14.592], [-3.07, 3.043, -14.338], [-0.427, 1.949, -14.504], [-5.503, 1.959, -14.233], [-7.849, 0.43, -14.099], [-3.178, 0.484, -13.017], [-7.713, 2.932, -12.569], [-6.024, 0.375, -12.39], [-0.442, 0.51, -12.334], [-4.631, 3.463, -12.131], [-1.514, 3.094, -12.031], [-7.975, 3.115, -10.389], [-8.083, 0.076, -10.315], [-1.571, 0.059, -10.123], [-4.757, 3.232, -10.057], [-4.77, 5.166, -10.019], [-1.607, 3.278, -10.003], [-6.405, 2.588, -9.286], [-9.551, 2.619, -9.222], [-3.179, 0.653, -9.204], [-6.37, 0.642, -9.201], [-3.171, 2.596, -9.169], [-0.033, 0.685, -9.091], [-6.392, 3.229, -7.415], [-6.384, 5.189, -7.361], [-9.543, 3.246, -7.362], [-3.182, 5.187, -7.338], [-0.003, 5.196, -7.306], [-3.196, 3.235, -7.334], [-4.789, 0.636, -6.443], [-1.604, 0.643, -6.418], [-7.96, 0.641, -6.422], [-4.801, 2.596, -6.451], [-7.962, 2.597, -6.444], [-1.583, 2.6, -6.44], [-4.784, 0.0, -4.598], [-4.789, 3.235, -4.608], [-1.596, 0.0, -4.584], [-1.592, 3.239, -4.6], [-7.967, -0.0, -4.588], [-7.968, 3.237, -4.604], [-6.377, 2.599, -3.682], [-6.377, 0.642, -3.682], [-3.188, 2.599, -3.682], [-3.188, 0.642, -3.682], [0.0, 2.599, -3.682], [0.0, 0.642, -3.682], [-3.188, 0.002, -1.841], [-3.188, 3.239, -1.841], [0.0, 0.002, -1.841], [0.0, 3.239, -1.841], [-6.377, 0.002, -1.841], [-6.377, 3.239, -1.841], [-4.783, 2.599, -0.92], [-4.783, 0.642, -0.92], [-1.594, 2.599, -0.92], [-1.594, 0.642, -0.92], [-7.971, 2.599, -0.92], [-7.971, 0.642, -0.92], [-1.594, 0.002, 0.92], [-1.594, 3.239, 0.92], [-7.971, 0.002, 0.92], [-7.971, 3.239, 0.92], [-4.783, 0.002, 0.92], [-4.783, 3.239, 0.92], [-3.188, 2.599, 1.841], [-3.188, 0.642, 1.841], [0.0, 2.599, 1.841], [0.0, 0.642, 1.841], [-6.377, 2.599, 1.841], [-6.377, 0.642, 1.841], [0.0, 0.002, 3.682], [0.0, 3.239, 3.682], [-6.377, 0.002, 3.682], [-6.377, 3.239, 3.682], [-3.188, 0.002, 3.682], [-3.188, 3.239, 3.682], [-1.594, 2.6, 4.601], [-1.593, 0.641, 4.603], [-7.972, 2.603, 4.596], [-7.972, 0.646, 4.593], [-4.784, 2.6, 4.595], [-4.781, 0.644, 4.593], [-7.972, 5.205, 6.425], [-4.772, 5.198, 6.423], [-1.587, 5.193, 6.441], [-7.979, 3.249, 6.437], [-4.791, 3.242, 6.437], [-1.599, 3.235, 6.448], [-6.37, 0.662, 7.318], [-3.182, 0.632, 7.357], [-9.555, 0.646, 7.36], [-3.203, 2.589, 7.353], [-9.564, 2.604, 7.363], [-6.389, 2.616, 7.356], [-6.349, 5.232, 9.136], [-3.181, 5.164, 9.192], [-9.53, 5.208, 9.2], [-3.23, 3.209, 9.195], [-0.023, 3.249, 9.21], [-6.404, 3.278, 9.204], [-4.77, 0.631, 10.088], [-7.921, 0.736, 10.071], [-1.569, 0.592, 10.1], [-1.636, 2.549, 10.093], [-4.834, 2.59, 10.142], [-7.997, 2.706, 10.168], [-1.482, 5.055, 11.902], [-7.453, 0.231, 11.878], [-1.752, 3.098, 11.912], [-4.883, 5.154, 11.944], [-5.013, 3.165, 11.999], [-8.087, 3.435, 12.096], [-3.22, 0.44, 12.78], [-3.378, 2.506, 13.061], [-0.167, 2.54, 13.056], [-6.51, 2.997, 13.41], [-9.096, 5.106, 13.588], [-2.381, 5.18, 14.547], [-7.137, 5.116, 15.534], [-2.36, 2.55, 15.733], [-0.072, 1.25, 15.674], [-4.764, 3.915, 15.624], [-4.901, 1.254, 15.704], [-9.626, 3.743, 15.838], [-7.105, 2.589, 16.947], [-2.224, 0.053, 17.475], [-4.02, 2.599, 17.708], [-8.654, 0.048, 17.699], [-5.435, -0.014, 18.209], [-0.464, 2.618, 18.392], [-5.31, 2.615, 19.909], [-0.536, 0.0, 19.905], [-3.058, 4.078, 19.792], [-7.508, 1.173, 19.697], [-2.728, 1.537, 19.742], [-7.735, 3.784, 19.669], [-5.28, 0.062, 21.372], [-0.621, 2.617, 21.433], [-2.381, 0.193, 21.929], [-7.212, 2.541, 21.833], [-3.717, 2.678, 22.498], [-8.469, -0.028, 22.218]]}, "structure_relaxed_in_r2scan": {"lattice_angstrom": [[0.0, 5.194, 0.0], [-9.565, 0.0, 0.0], [4.14, -0.536, 38.372]], "species": ["Ir", "Ir", "Ir", "Ir", "Ir", "Ir", "Sc", "Sc", "Ga", "Ir", "Ir", "Sc", "N", "Sc", "Ga", "N", "Ga", "N", "Ga", "Ga", "N", "N", "Ga", "N", "N", "Ga", "N", "Ga", "Ga", "N", "N", "N", "N", "Ga", "Ga", "Ga", "Ga", "N", "Ga", "N", "Ga", "N", "Ga", "N", "Ga", "N", "Ga", "N", "Ga", "N", "Ga", "N", "Ga", "N", "Ga", "N", "Ga", "N", "Ga", "N", "Ga", "N", "Ga", "N", "Ga", "N", "Ga", "N", "Ga", "N", "Ga", "N", "Ga", "N", "Ga", "N", "Ga", "N", "Ga", "N", "Ga", "N", "Ga", "N", "Ga", "Ga", "Ga", "N", "N", "N", "N", "N", "N", "Ga", "Ga", "Ga", "Ga", "Ga", "Ga", "N", "N", "N", "N", "N", "N", "Ga", "Ga", "Ga", "Ga", "Ga", "N", "Ga", "N", "N", "N", "Sc", "Sc", "Sc", "Ir", "Sc", "Ir", "Ir", "Ir", "Ir", "Ir", "Ir", "Sc", "Sc", "Ir", "Ir", "Sc", "Sc", "Ir", "Ir", "Ir", "Ir", "Ir", "Ir", "Sc", "Sc", "Ir", "Ir", "Sc", "Sc"], "cartesian_positions_angstrom": [[-5.245, 4.488, -14.561], [-0.676, 4.472, -14.575], [-3.064, 3.02, -14.418], [-0.49, 1.873, -14.572], [-5.52, 1.948, -14.28], [-7.891, 0.453, -13.998], [-3.174, 0.532, -13.047], [-7.744, 2.977, -12.565], [-5.957, 0.391, -12.381], [-0.529, 0.517, -12.347], [-4.594, 3.382, -12.144], [-1.577, 3.102, -12.026], [-7.979, 3.122, -10.403], [-8.123, 0.121, -10.352], [-1.567, 0.081, -10.127], [-4.747, 3.246, -10.07], [-4.779, 5.175, -10.046], [-1.599, 3.286, -9.992], [-6.399, 2.599, -9.293], [-9.551, 2.624, -9.209], [-3.19, 0.659, -9.197], [-6.389, 0.648, -9.211], [-3.174, 2.603, -9.166], [-0.024, 0.689, -9.062], [-6.392, 3.236, -7.42], [-6.391, 5.196, -7.372], [-9.539, 3.25, -7.351], [-3.185, 5.191, -7.346], [0.003, 5.198, -7.292], [-3.194, 3.241, -7.327], [-4.792, 0.64, -6.448], [-1.607, 0.647, -6.413], [-7.955, 0.648, -6.414], [-4.801, 2.598, -6.455], [-7.958, 2.599, -6.442], [-1.584, 2.601, -6.44], [-4.785, 0.002, -4.605], [-4.789, 3.237, -4.608], [-1.598, -0.0, -4.587], [-1.591, 3.24, -4.596], [-7.966, -0.0, -4.589], [-7.967, 3.24, -4.599], [-6.377, 2.599, -3.682], [-6.377, 0.642, -3.682], [-3.188, 2.599, -3.682], [-3.188, 0.642, -3.682], [0.0, 2.599, -3.682], [0.0, 0.642, -3.682], [-3.188, 0.002, -1.841], [-3.188, 3.239, -1.841], [0.0, 0.002, -1.841], [0.0, 3.239, -1.841], [-6.377, 0.002, -1.841], [-6.377, 3.239, -1.841], [-4.783, 2.599, -0.92], [-4.783, 0.642, -0.92], [-1.594, 2.599, -0.92], [-1.594, 0.642, -0.92], [-7.971, 2.599, -0.92], [-7.971, 0.642, -0.92], [-1.594, 0.002, 0.92], [-1.594, 3.239, 0.92], [-7.971, 0.002, 0.92], [-7.971, 3.239, 0.92], [-4.783, 0.002, 0.92], [-4.783, 3.239, 0.92], [-3.188, 2.599, 1.841], [-3.188, 0.642, 1.841], [0.0, 2.599, 1.841], [0.0, 0.642, 1.841], [-6.377, 2.599, 1.841], [-6.377, 0.642, 1.841], [0.0, 0.002, 3.682], [0.0, 3.239, 3.682], [-6.377, 0.002, 3.682], [-6.377, 3.239, 3.682], [-3.188, 0.002, 3.682], [-3.188, 3.239, 3.682], [-1.594, 2.597, 4.604], [-1.592, 0.64, 4.602], [-7.972, 2.6, 4.598], [-7.972, 0.645, 4.591], [-4.784, 2.598, 4.597], [-4.78, 0.643, 4.591], [-7.974, 5.201, 6.426], [-4.772, 5.194, 6.424], [-1.587, 5.191, 6.442], [-7.979, 3.246, 6.436], [-4.792, 3.24, 6.435], [-1.598, 3.234, 6.447], [-6.37, 0.656, 7.315], [-3.183, 0.632, 7.352], [-9.555, 0.642, 7.359], [-3.204, 2.587, 7.353], [-9.564, 2.598, 7.365], [-6.39, 2.609, 7.355], [-6.357, 5.222, 9.137], [-3.179, 5.162, 9.19], [-9.534, 5.198, 9.204], [-3.231, 3.21, 9.193], [-0.018, 3.242, 9.209], [-6.407, 3.269, 9.198], [-4.772, 0.63, 10.071], [-7.924, 0.716, 10.074], [-1.571, 0.589, 10.093], [-1.634, 2.54, 10.086], [-4.834, 2.584, 10.132], [-7.994, 2.683, 10.166], [-1.499, 5.067, 11.909], [-7.489, 0.207, 11.894], [-1.748, 3.102, 11.899], [-4.898, 5.161, 11.921], [-5.012, 3.169, 11.989], [-8.06, 3.385, 12.072], [-3.228, 0.451, 12.767], [-3.366, 2.53, 13.047], [-0.157, 2.556, 13.053], [-6.498, 2.985, 13.39], [-9.129, 5.113, 13.617], [-2.449, 5.216, 14.574], [-7.166, 5.15, 15.582], [-2.372, 2.574, 15.7], [-0.074, 1.283, 15.663], [-4.785, 3.929, 15.66], [-4.908, 1.28, 15.749], [-9.684, 3.81, 15.883], [-7.153, 2.616, 16.928], [-2.21, 0.081, 17.523], [-3.893, 2.666, 17.73], [-8.725, 0.097, 17.756], [-5.45, 0.019, 18.191], [-0.469, 2.668, 18.415], [-5.321, 2.699, 19.824], [-0.552, 0.092, 19.965], [-2.88, 3.969, 19.828], [-7.495, 1.25, 19.696], [-2.896, 1.43, 19.831], [-7.738, 3.867, 19.701], [-5.222, 0.038, 21.354], [-0.614, 2.651, 21.472], [-2.386, 0.15, 22.006], [-7.12, 2.608, 21.839], [-3.688, 2.646, 22.556], [-8.43, 0.012, 22.218]]}}], "notes_on_the_results": {"notes": ["in its cell the two crystals have mixed, so the interface isn't abrupt: the barrier there is that of the mixed layer found, and not of the contact's own crystal and face, and the interface energy includes the heat of that reaction, as far as this thin cell and short search let it go", "the search could add or remove atoms at the chemical potentials given, as if from a reservoir, and the interface energy includes what that gained; had the two crystals been their only source, with pure elements left over, the same cells would give 1.37 J/m², or less if those elements reacted in turn"]}, "run_times": ["structure search with the learned potential PET-MAD (144 atoms): 612 s on 16 vCPUs (AMD EPYC).", "r²SCAN relaxation in our DFT code (144 atoms): 362 s on 16 vCPUs (AMD EPYC).", "r²SCAN single point in our DFT code (144 atoms): 1,677 s on 16 vCPUs (Intel Xeon)."]}